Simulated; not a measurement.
{"formula": "Na9AcSi4S12", "space_group": "C2", "property": "electric field gradients and quadrupole couplings", "method": {"name": "r²SCAN", "program": "dft", "known_error": "In our tests on 74 crystals, 83 quadrupole couplings of various elements lay typically 10% from the measured ones, and within 25% four times in five, though small ones can be far off."}, "notes": ["The gradients are for atoms at rest. Vzz is the tensor's principal value of largest size. A coupling is the size of eQVzz/h, for the isotope's tabulated quadrupole moment Q (Stone, IAEA, INDC(NDS)-0833, 2021). A site's number counts its element's sites in the structure's order.", "We haven't compared a gradient at Ac with measurement, so the known error doesn't cover it.", "The values leave out spin–orbit coupling.", "The remaining notes are on the crystal's structure and ground state.", "The gap in r²SCAN is typically 20 to 30% too narrow, by our tests."], "caution": "Some of these results are doubtful; see the notes after them.", "values": {"sites": {"Na1": {"Vzz_1e21_V_per_m2": -0.183, "asymmetry": 0.51, "Vzz_axis": "at 49° to its shortest bond (to S)", "isotope": "23Na", "quadrupole_coupling_size_MHz": 0.46, "highest_NQR_line_MHz": 0.24}, "Na2": {"Vzz_1e21_V_per_m2": -0.36, "asymmetry": 0.15, "Vzz_axis": "at 38° to its shortest bond (to S)", "isotope": "23Na", "quadrupole_coupling_size_MHz": 0.918, "highest_NQR_line_MHz": 0.46}, "Na3": {"Vzz_1e21_V_per_m2": -0.25, "asymmetry": 0.06, "Vzz_axis": "along a", "isotope": "23Na", "quadrupole_coupling_size_MHz": 0.639, "highest_NQR_line_MHz": 0.32}, "Na4": {"Vzz_1e21_V_per_m2": 0.99, "asymmetry": 0.93, "Vzz_axis": "towards a neighbouring S", "isotope": "23Na", "quadrupole_coupling_size_MHz": 2.48, "highest_NQR_line_MHz": 1.41}, "Na5": {"Vzz_1e21_V_per_m2": -0.56, "asymmetry": 0.3, "Vzz_axis": "towards a neighbouring S", "isotope": "23Na", "quadrupole_coupling_size_MHz": 1.4, "highest_NQR_line_MHz": 0.711}, "Na6": {"Vzz_1e21_V_per_m2": -0.55, "asymmetry": 0.59, "Vzz_axis": "towards a neighbouring S", "isotope": "23Na", "quadrupole_coupling_size_MHz": 1.4, "highest_NQR_line_MHz": 0.737}, "Ac": {"Vzz_1e21_V_per_m2": -9.37, "asymmetry": 0.22}, "Si1": {"Vzz_1e21_V_per_m2": -3.4, "asymmetry": 0.81}, "Si2": {"Vzz_1e21_V_per_m2": -3.47, "asymmetry": 0.52}, "S1": {"Vzz_1e21_V_per_m2": 11.0, "asymmetry": 0.16, "isotope": "33S", "quadrupole_coupling_size_MHz": 18.5, "highest_NQR_line_MHz": 9.28}, "S2": {"Vzz_1e21_V_per_m2": 10.0, "asymmetry": 0.14, "isotope": "33S", "quadrupole_coupling_size_MHz": 16.8, "highest_NQR_line_MHz": 8.42}, "S3": {"Vzz_1e21_V_per_m2": 11.0, "asymmetry": 0.16, "isotope": "33S", "quadrupole_coupling_size_MHz": 18.5, "highest_NQR_line_MHz": 9.3}, "S4": {"Vzz_1e21_V_per_m2": 10.3, "asymmetry": 0.07, "isotope": "33S", "quadrupole_coupling_size_MHz": 17.4, "highest_NQR_line_MHz": 8.69}, "S5": {"Vzz_1e21_V_per_m2": 10.9, "asymmetry": 0.1, "isotope": "33S", "quadrupole_coupling_size_MHz": 18.2, "highest_NQR_line_MHz": 9.13}, "S6": {"Vzz_1e21_V_per_m2": 9.75, "asymmetry": 0.12, "isotope": "33S", "quadrupole_coupling_size_MHz": 16.4, "highest_NQR_line_MHz": 8.2}}}, "structure": {"cell": {"a": 14.776, "b": 11.685, "c": 6.795, "beta": 98.71}, "sites": [["Na", "2a", 0, 0, 0], ["Na", "2a", 0, 0.3143, 0], ["Na", "2b", 0, 0.8494, 0.5], ["Na", "4c", 0.2421, 0.1672, 0.2266], ["Na", "4c", 0.244, 0.9889, 0.7487], ["Na", "4c", 0.2478, 0.8427, 0.2478], ["Ac", "2b", 0, 0.5023, 0.5], ["Si", "4c", 0.0797, 0.1625, 0.53], ["Si", "4c", 0.0794, 0.6702, 0.0247], ["S", "4c", 0.1258, 0.0166, 0.3869], ["S", "4c", 0.123, 0.5135, 0.8964], ["S", "4c", 0.1248, 0.8167, 0.8873], ["S", "4c", 0.1246, 0.6681, 0.3407], ["S", "4c", 0.1246, 0.1667, 0.8408], ["S", "4c", 0.1234, 0.3179, 0.3912]], "relaxed_in": "r²SCAN", "starting_structure": "a guess, made by putting other elements into another crystal's structure, and relaxing or resizing it with learned potentials"}, "ground_state": {"method": "r²SCAN", "program": "dft", "energy_above_hull_meV_per_atom": 0, "magnetic_order": "none"}, "notes_on_the_results": {"notes": ["Where the asymmetry is near 1, Vzz's sign and axis say little."]}, "run_times": {"this_property": ["r²SCAN single point with electric field gradients (26 atoms, 75 k-points): 27 s on 16 vCPUs (Intel Xeon)."]}}